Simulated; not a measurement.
{"formula": "YNi2B2", "space_group": "C2/c", "property": "relaxed structure and formation energy", "method": {"name": "r²SCAN", "program": "dft", "known_error": "On alloys and other crystals with few anions or none in our tests, it missed measured formation enthalpies by 0.05 eV per atom and volumes by 1.5% on average."}, "notes": ["A learned potential took the relaxation's first steps, and DFT finished it. No distortion of lower symmetry was looked for, except any that an order of spins or orbitals brings, so the crystal may be unstable against one.", "The hull is built from a list of measured and predicted phases of these elements, in the same method. Most of those were relaxed by a learned potential and then loosely by DFT, which in a few left the potential's cell as it was.", "In our tests the cohesive energies of 22 transition metals missed by 0.4 eV per atom on average, and a compound carries its elements' errors in proportion.", "The states at the Fermi level are averaged over about 0.1 eV."], "values": {"formation_energy_eV_per_atom": -0.594, "energy_above_hull_meV_per_atom": 0, "cohesive_energy_eV_per_atom": 5.76, "band_gap_eV": 0.0, "states_at_fermi_level_per_eV_per_atom": 0.44, "unenhanced_sommerfeld_coefficient_mJ_per_K2_per_mol_of_atoms": 1.04, "density_g_per_cm3": 6.3, "volume_Å3_per_atom": 12.02, "magnetic_order": "none", "dimensions_of_bonding": 3, "is_polar": false, "nearest_neighbours_Å": {"B–B": 1.76, "Ni–B": 2.01, "Y–B": 2.69}, "neighbours": {"Y": "6 B (2 at 2.69, 2 at 2.80 and 2 at 2.86 Å), 10 Ni at 2.82 to 3.31 Å and 2 Y at 3.62 Å [2 more B at 3.31 Å]", "Ni": "4 B (1 at 2.01, 2 at 2.02 and 1 at 2.05 Å), 2 Ni at 2.44 and 2.56 Å and 5 Y at 2.82 to 3.31 Å [2 more Ni at 3.18 Å]", "B": "1 B at 1.76 Å, 4 Ni (1 at 2.01, 2 at 2.02 and 1 at 2.05 Å) and 3 Y (1 at 2.69, 1 at 2.80 and 1 at 2.86 Å)"}, "lowest_mixture_of_other_formulas": [{"formula": "Y2Ni3B6", "space_group": "Cmmm", "share_of_atoms": 0.616, "formation_energy_eV_per_atom": -0.607, "structure_is_by_analogy": true}, {"formula": "Y3Ni7B2", "space_group": "P6_3/mmc", "share_of_atoms": 0.288, "formation_energy_eV_per_atom": -0.477, "structure_is_from": "the Materials Project"}, {"formula": "YNi4B", "space_group": "P6/mmm", "share_of_atoms": 0.096, "formation_energy_eV_per_atom": -0.464, "structure_is_from": "the Materials Project"}], "energy_above_that_mixture_meV_per_atom": -39}, "structure": {"cell": {"a": 8.372, "b": 5.286, "c": 6.796, "beta": 126.97}, "sites": [["Y", "4e", 0, 0.1181, 0.25], ["Ni", "8f", 0.125, 0.406, 0.7005], ["B", "8f", 0.1708, 0.3258, 0.0265]], "relaxed_in": "r²SCAN", "before_relaxation": {"source": "a calculated one from the Materials Project", "space_group": "C2/c", "cell": {"a": 8.381, "b": 5.274, "c": 6.807, "beta": 126.95}, "sites": [["Y", "4e", 0, 0.1187, 0.25], ["Ni", "8f", 0.1248, 0.4053, 0.7001], ["B", "8f", 0.1709, 0.3264, 0.0263]]}}, "notes_on_the_results": {"notes": ["The formation energy is relative to hcp Y (ferromagnetic in r²SCAN, unlike the real metal; the moments lower it by about 40 meV per atom), ferromagnetic fcc Ni and α-rhombohedral B.", "Learned potentials relaxed some other structures of this formula and put them higher, and DFT didn't calculate them. The nearest is in space group I4/mmm, and is estimated to lie about 130 meV per atom higher.", "The relaxed crystal is itself among the listed phases, one from the Materials Project, and the Materials Project or the COD lists a sample in its space group.", "No lower state came from starting with parallel or opposed spins."]}, "run_times": {"relaxation_and_ground_state": ["r²SCAN single point, 4 runs (10 atoms): from 8 s (300 k-points, light settings) to 22 s (294 k-points, spin-polarised, light settings) on 4 vCPUs, summing to 59 s.", "r²SCAN single point, 8 runs: from 8 s (10 atoms, 720 k-points) to 30 s (10 atoms, 294 k-points, spin-polarised, light settings) on 16 vCPUs (AMD EPYC), summing to 2.4 min.", "r²SCAN relaxation (10 atoms, 336 k-points, 7 steps): 83 s on 4 vCPUs (Intel Xeon 6975P-C).", "r²SCAN single point with band energies (10 atoms, 384 k-points, bands at 490 k-points): 10 s on 16 vCPUs (AMD EPYC).", "Together these used 50 vCPU-minutes."]}}